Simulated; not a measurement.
{"formula": "KTeOF3", "space_group": "P4_2/n", "property": "large polarons", "method": {"name": "r²SCAN, by Fröhlich's model and Feynman's solution of it, from the band masses, the Born charges and the vibrations at Γ", "program": "dft", "known_error": "In our tests on six simple semiconductors and halides, the electrons' coupling lay within 20% of the value that follows from measurements in five (listed by Devreese, arXiv:cond-mat/0004497) and was half of it in CuCl (whose measured phonon we took from memory), and holes, edges of d or f bands and compounds of Pb, Bi or Po weren't tested."}, "notes": ["Spin–orbit coupling is left out. Where an edge is made of the levels of Te, other than s levels, it can change that carrier's mass severalfold, and the other values change with the mass.", "Masses are in electron masses, at the polar phonons' energy from each band edge, and α is the Fröhlich coupling. The model leaves out short-range forces, which can trap a carrier whatever its α.", "Here k is in the reciprocal vectors of the cell that is given.", "The remaining notes are on the crystal's structure and ground state.", "The gap of a halide in r²SCAN is typically 25 to 35% too narrow, by our tests."], "caution": "Some of these results are doubtful; see the notes after them.", "values": {"electron_frohlich_coupling": null, "electron_polaron_binding_meV": null, "electron_polaron_mass_m_e": null, "hole_frohlich_coupling": null, "hole_polaron_binding_meV": null, "hole_polaron_mass_m_e": null, "mean_longitudinal_polar_phonon_meV": null}, "structure": {"origin_choice": 2, "cell": {"a": 10.078, "c": 7.896}, "sites": [["K", "2a", 0.25, 0.25, 0.25], ["K", "2b", 0.25, 0.25, 0.75], ["K", "4c", 0, 0, 0], ["Te", "8g", 0.0939, 0.6192, 0.0397], ["O", "8g", 0.004, 0.0304, 0.6506], ["F", "8g", 0.0105, 0.2356, 0.3918], ["F", "8g", 0.0692, 0.256, 0.9887], ["F", "8g", 0.1055, 0.6888, 0.2796]], "relaxed_in": "r²SCAN", "starting_structure": "a measured one from the Crystallography Open Database"}, "ground_state": {"method": "r²SCAN", "program": "dft", "energy_above_hull_meV_per_atom": 0, "magnetic_order": "none"}, "notes_on_the_results": {"notes": ["A polar vibration is so soft that the coupling depends on small errors in the forces. The lowest polar one lies at 33 cm⁻¹, and its kinetic energy is 40% Te, 31% K and 23% F. Adding (2.5 meV)² to the square of each vibration's energy changes the coupling by more than our limit of 8%.", "ε∞ is 2.53 and ε₀ is 8.74, and 1/ε∞ − 1/ε₀, as a mean over directions, is 0.279. The longitudinal polar modes that screen most lie between 5 and 84 meV. One mean stands for them only roughly. Of all this, only ε∞ counts as a value.", "Electrons, at Γ: the conductivity mass is 1.2, and α uses ⟨√m⟩² = 1.2. Summed over the polar modes, α is 7.00, and with a mean phonon of 33 meV the length √(ħ/2mω) is 9.8 Å. The polaron is bound by 265 meV, and its mass is 17. The polaron's binding and mass are unsure, since so strongly coupled a carrier may well trap itself and hop, which a large polaron's model doesn't describe. None of these numbers for the electrons counts as a value, since they rest on that soft vibration.", "Holes, at a point near k = (0.5, 0.5, 0.12): the conductivity mass is 3.7, and α uses ⟨√m⟩² = 6.9, over 2 bands. Summed over the polar modes, α is 16.28, and with a mean phonon of 33 meV the length √(ħ/2mω) is 4.1 Å. The polaron is bound by 1030 meV, and its mass is 16000. With the band's anisotropy, the coupling is taken to add to the polaron's mass as α = 21.92 would in a round band. The bands' mixing, which is left out, would make the polaron heavier. By direction and band, the masses run from about 1.6 to 25 or more, so one mass stands for them only roughly. The polaron's binding and mass are unsure, since so strongly coupled a carrier may well trap itself and hop, which a large polaron's model doesn't describe. None of these numbers for the holes counts as a value, since they rest on that soft vibration."]}, "run_times": {"this_property": ["r²SCAN DFPT Γ-point phonons, permittivity and Born charges with their ground state (48 atoms, 3×3×3 k-mesh, further k-points of its own for the field's response): 5.4 min on 16 vCPUs (Intel Xeon).", "r²SCAN single point with band energies, 4 runs (48 atoms, 3×3×3 k-mesh): from 11 s (bands at 1 k-point) to 87 s (bands at 98 k-points) on 16 vCPUs (Intel Xeon), summing to 2.6 min.", "Together these used 2.2 vCPU-hours."]}}